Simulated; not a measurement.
{"formula": "AgCuO2", "space_group": "C2/m", "property": "relaxed structure and formation energy", "method": {"name": "r²SCAN", "program": "dft", "known_error": "On oxides and halides in our tests, it missed measured formation enthalpies by 0.07 eV per atom and volumes by 1% on average. Its competing phases and elements may have used one too. Put on one zero, their energies agreed within 0.13 meV per atom in nine of ten, but about one magnetic run in fifty ended in another state."}, "notes": ["A learned potential took the relaxation's first steps, and DFT finished it. No distortion of lower symmetry was looked for, except any that an order of spins or orbitals brings, so the crystal may be unstable against one.", "The hull is built from a list of measured and predicted phases of these elements, in the same method. Most of those were relaxed by a learned potential and then loosely by DFT, which in a few left the potential's cell as it was.", "In our tests the cohesive energies of 22 transition metals missed by 0.4 eV per atom on average, and a compound carries its elements' errors in proportion.", "The formation energy is relative to fcc Ag, fcc Cu and O₂ molecules.", "A real form can lie above another if it is made at high pressure or temperature. DFT can also misrank two forms, as r²SCAN puts rutile above anatase, and hcp Co above bcc.", "r²SCAN binds monovalent Cu in oxides too weakly against divalent Cu and the metal, by about 0.1 eV for each Cu atom in our test against measurement. So it makes Cu₂O unstable against CuO and Cu, though the real one is stable."], "caution": "Some of these results are doubtful; see the notes after them.", "values": {"formation_energy_eV_per_atom": -0.483, "energy_above_hull_meV_per_atom": 28, "cohesive_energy_eV_per_atom": 3.59, "band_gap_eV": 0.0, "states_at_fermi_level_per_eV_per_atom": 0.15, "unenhanced_sommerfeld_coefficient_mJ_per_K2_per_mol_of_atoms": 0.36, "density_g_per_cm3": 7.03, "volume_Å3_per_atom": 12.01, "magnetic_order": "none", "dimensions_of_bonding": 3, "is_polar": false, "nearest_neighbours_Å": {"Cu–O": 1.85, "Ag–O": 2.15}, "neighbours": {"Ag": "6 O (2 at 2.15 and 4 at 2.75 Å, the nearest two 180° apart) and 2 Ag at 2.78 Å", "Cu": "4 O at 1.85 Å [CuO₄ square, angles 83 to 97°]", "O": "2 Cu at 1.85 Å (97° apart) and 3 Ag (1 at 2.15 and 2 at 2.75 Å)"}, "shortest_distances_of_other_pairs_Å": {"Cu–Cu": 2.78, "Ag–Cu": 3.27}, "lowest_mixture_of_other_formulas": [{"formula": "AgO", "space_group": "P2_1/c", "share_of_atoms": 0.5, "formation_energy_eV_per_atom": -0.156, "structure_is_from": "the Materials Project"}, {"formula": "CuO", "space_group": "C2/c", "share_of_atoms": 0.5, "formation_energy_eV_per_atom": -0.771, "structure_is_from": "the Materials Project"}], "energy_above_that_mixture_meV_per_atom": -20}, "measured": ["Measured at an unlisted temperature: a = 6.077 Å, b = 2.806 Å, c = 5.866 Å and β = 108.11° (Curda et al., Journal of Solid State Chemistry, 2001; COD 1509290). The relaxed volume is 1.1% larger. In the measured cell, the relaxed fractional coordinates put every atom within 0.08 Å of its measured place.", "Measured on CuAgO2 (R-3m): volume 12.39 Å³/atom (diffraction)."], "structure": {"cell": {"a": 6.18, "b": 2.781, "c": 5.909, "beta": 108.84}, "sites": [["Ag", "2a", 0, 0, 0], ["Cu", "2d", 0, 0.5, 0.5], ["O", "4i", 0.1324, 0, 0.7047]], "relaxed_in": "r²SCAN", "before_relaxation": {"source": "a measured one from the Crystallography Open Database", "space_group": "C2/m", "cell": {"a": 6.077, "b": 2.806, "c": 5.866, "beta": 108.11}, "sites": [["Ag", "2a", 0, 0, 0], ["Cu", "2d", 0, 0.5, 0.5], ["O", "4i", 0.1439, 0, 0.7031]]}}, "notes_on_the_results": {"notes": ["The states at the Fermi level are averaged over about 0.1 eV. Its bands overlap so little that this average may be what gives it most of them, so they and the Sommerfeld coefficient are only rough.", "Through its 6 O, Ag shares edges with 6 Ag and 2 Cu, and corners with 8 Cu. Through its 4 O, Cu shares edges with 2 Ag and 2 Cu, and corners with 8 Ag.", "The crystal lies 28 meV per atom above another structure of this formula, in space group P6_3/mmc. That structure has a formation energy of −0.511 eV per atom and 11.7 Å³ per atom, and is listed with 8 atoms in its primitive cell. On its own mesh of k-points, that structure's gap is 0.3 eV in r²SCAN (a full calculation may find another magnetic order, and a gap that differs by about 1 eV). The Materials Project or the COD lists a sample in that space group.", "No lower state came from starting with parallel or opposed spins.", "It has no gap, as the valence and conduction bands overlap, by at least 0.03 eV.", "Its bands, in r²SCAN, touch or overlap only slightly, and that functional can close a real gap."]}, "run_times": {"relaxation_and_ground_state": ["r²SCAN single point, 14 runs: from 7 s (4 atoms, 192 k-points, spin-polarised) to 18 s (8 atoms, 192 k-points, spin-polarised, light settings) on 4 vCPUs (AMD EPYC), summing to 2.4 min.", "r²SCAN relaxation, 2 runs (4 atoms): 9 s (882 k-points, 9 steps) and 13 s (4,608 k-points, 2 steps) on 16 vCPUs (AMD EPYC).", "r²SCAN single point with band energies, 3 runs (4 atoms, 980 k-points): from 8 s (bands at 1,121 k-points) to 9 s (bands at 2,278 k-points) on 16 vCPUs (AMD EPYC), summing to 25 s.", "r²SCAN single point with band energies (4 atoms, 980 k-points, bands at 37 k-points): 12 s on 4 vCPUs (AMD EPYC).", "Together these used 23 vCPU-minutes."]}}